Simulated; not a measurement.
{"formula": "SrPb2SnCl8", "space_group": "Pmmm", "property": "effective masses", "method": {"name": "r²SCAN+rVV10 without spin–orbit coupling or phonons, as the bare bands' conductivity masses, averaged over each edge's carriers at 300 K", "program": "The DFT code and BoltzTraP2 26.3.1", "known_error": "Without spin–orbit coupling, masses in compounds of Tl, Pb, Bi, Po or At can be far off, and in our tests on two lead chalcogenides were about four times the measured ones or more."}, "notes": ["A carrier's mass is the harmonic mean over directions.", "The distance to the next band is the least at one k-point, among the states within 0.1 eV of the edge.", "Spin–orbit coupling on its heavy atoms can change the masses markedly.", "Coordinates of k are in the reciprocal axes of the conventional cell.", "The remaining notes are on the crystal's structure and ground state.", "Without spin–orbit coupling, the gap in r²SCAN+rVV10 of a halide of Tl or Pb is typically about 10% too narrow.", "With spin–orbit coupling a gap in r²SCAN+rVV10 is usually too narrow, so it needn't be nearer the real one than the gap without."], "caution": "The crystal's structure or ground state is in some doubt; see the notes after the results.", "structure": {"cell": {"a": 4.911, "b": 6.935, "c": 9.788}, "sites": [["Sr", "1a", 0, 0, 0], ["Pb", "2t", 0.5, 0.5, 0.2513], ["Sn", "1c", 0, 0, 0.5], ["Cl", "2o", 0.5, 0.2494, 0], ["Cl", "2p", 0.5, 0.2463, 0.5], ["Cl", "4u", 0, 0.2484, 0.2521]], "relaxed_in": "r²SCAN+rVV10", "starting_structure": "a calculated one from the Alexandria database"}, "values": {"electron_mass_mₑ": 0.46, "electron_masses_by_direction_mₑ": {"along c": 0.36, "along a": 0.36, "along b": 0.97}, "electron_density_of_states_mass_mₑ": 0.49, "effective_density_of_conduction_states_at_300_K_per_cm3": 8.7e+18, "conduction_bottom_at": "zone-boundary point k = (0, 0.5, 0)", "distance_to_the_next_conduction_band_eV": 0.5, "hole_mass_mₑ": 2.6, "hole_masses_by_direction_mₑ": {"along b": 1.2, "along a": 3.7, "along c": 24}, "hole_density_of_states_mass_mₑ": 3.5, "effective_density_of_valence_states_at_300_K_per_cm3": 1.6e+20, "valence_top_at": "zone-boundary point k = (0.5, 0.5, 0)", "distance_to_the_next_valence_band_eV": 0.37}, "ground_state": {"method": "r²SCAN+rVV10", "program": "dft", "energy_above_hull_meV_per_atom": 39, "magnetic_order": "none"}, "notes_on_the_results": {"notes": ["The remaining notes are on the crystal's structure and ground state.", "The crystal's relaxation moved far from the starting structure.", "The crystal's relaxation began in space group P2/m with 12 atoms in the primitive cell, and ended within 0.03 Å of the higher symmetry of space group Pmmm."]}, "run_times": {"this_property": ["r²SCAN+rVV10 single point with band energies, 6 runs (12 atoms, 36 k-points): from 17 s (bands at 103 k-points) to 27 s (bands at 320 k-points) on 16 vCPUs (Intel Xeon), summing to 2.2 min.", "BoltzTraP2, band interpolation and Boltzmann transport (12 atoms, 4 bands, 669 irreducible k-points): 16 s on 4 vCPUs (AMD EPYC).", "Together these used 36 vCPU-minutes."]}}